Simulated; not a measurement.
{"film": "amorphous In–Zn oxide (In:Zn = 2:1)", "defect": "one H in an oxygen vacancy", "series": "Single H atoms in oxygen vacancies in amorphous In–Zn oxide (In:Zn = 2:1), from site to site", "method": "Plane-wave PAW DFT in our DFT code, at the one k-point (¼, ¼, ¼) and at the film's own fixed lattice. r²SCAN found the structures, with the middle of a smooth cutoff at 330 eV in the searches and then at 540 eV. HSE06, DD-PBE0 and HISS are single points at those structures, at 510 eV. DD-PBE0 has 1/ε∞ = 0.246 of exact exchange, by the film's calculated ε∞, and HISS is a double range-separated hybrid. An even number of electrons was relaxed without spin, and then tested for a lower magnetic state in r²SCAN, but in the hybrids only at saddles with a narrow gap. \"HSE06, relaxed\" is no single point, but has each structure converged again in HSE06. At each charge DFT relaxed starting structures about the site, and for a full shell that stayed there a learned potential proposed more. The lowest form at the site was taken, which needn't be the lowest in the cell. Where hops were searched, it then settled, step by step, into any lower minimum that it reaches with its electrons kept, either over less than 0.2 eV or, if that minimum is no hop away, by a way no higher than its lowest hop. Values are for the settled form unless they say otherwise. Only forms with the H on metal were searched, and a hydroxyl beside trapped electrons may lie lower. Further electrons count as the defect's if a metal within 4.2 Å of the H has a good share of them, so their trap may be a new bond beside it. Some starts at −1 moved metals or an O by 1 to 3 Å to make room for one, and how fast such a form arises is unknown. The learned potential followed up only the first round of those starts, and only where that gave a new or lower form. A formation energy has the Fermi level at the conduction edge, counts O from ½O₂ and H from ½H₂ at rest, and has Kumagai and Oba's correction for a charge's images. A level (q/q′) is the Fermi level at which those charges tie. Levels are counted from the same method's conduction edge in the perfect cell, with its atoms at rest, so a negative one is in the gap and a positive one in the band. That edge is at Γ, from a 2×2×2 mesh. Electrons that spread over more than a quarter of the atoms are the band's, and give no value. Atoms' shares and charges, lengths and harmonic wavenumbers are r²SCAN's. A free energy adds the ideal gas and three modes for each atom that comes or goes, and no other change in the film's vibrations or edges. To see whether the glass itself had relaxed, each full shell's form was undone, with any missing O put back in the best of up to 25 holes. A form one hop away wasn't, and may include such a gain. It's the end of one of the lowest few hops, and others may end lower. In, Ga and Zn count as bonded to O within 2.65, 2.35 and 2.5 Å, and to H within 2.45, 2.2 and 2.25. A bond to O is broken or made if it passes that by 0.15 Å on both sides. Coordinates are in Å from the O, the vacant site, the H or the middle of two H.", "film's_making": "The film is modelled by 8 cubic, periodic and stoichiometric cells of 168 atoms, with no surface and no hydrogen of their own. A learned potential cooled each from a melt, at 30 K/ps from 1,900 to 700 K, at no pressure. Most compositions were cooled more slowly, but those like this one then tend to crystallise. r²SCAN relaxed the cells to zero pressure, though a cube keeps a shear stress of about 1 GPa, and aged them: it put a vacancy (neutral, and +2) or a proton at each O, or a hydride beside each metal atom, relaxed, undid that and relaxed again, and kept any form that was over 0.04 eV lower with no O–O or metal–metal bond. A wider search can still find lower ones. A sputtered or ALD film isn't made so, and its structure may differ.", "known_errors": "At 34 sites r²SCAN's search was repeated with twice the effort and another seed. Of their 60 forms, 49 kept their energy within 0.05 eV. Seven came out lower, by up to 0.4 eV (about 30% of r²SCAN's gap), and four higher, by up to 0.75. Forms in five compositions were relaxed again in cells eight times as large, in r²SCAN at the lower cutoff and with no new search. Some bare vacancies then gave their electrons to the band, and fell by 0.4 to 1.5 eV (30% of r²SCAN's gap or more), so the small cell can hold forms that a film wouldn't. They were all three neutral ones whose filled level lay within 0.3 eV of the conduction edge, three of 13 from there to 0.7, and seven of nine at +1 within 0.6, but none of 13 deeper forms. With electrons kept at the defect, 39 levels moved by 0.05 eV (root mean square; 4% of that gap), and 81 formation energies by 0.06, but 20 others, in which more than five atoms move over 0.5 Å, by 0.18 (15%). At the same structures, 16 r²SCAN levels differed in VASP by 0.04 eV, and 40 formation energies by 0.07 (root mean squares; 3 and 5% of the gap). From each method's conduction edge, 29 levels lay on average 0.57 eV higher in r²SCAN than in the RPA with G₀W₀'s edge, and 0.40 higher in HSE06 (19 and 14% of G₀W₀'s gap). DD-PBE0's and HISS's differed from the RPA's by 2 and 5% of it (root mean squares), though their gaps are 17% wider. Those tests were made before starts that rearrange the film were added at −1. With about twice the starts, that form's energy then stayed within 0.05 eV at 11 of 16 sites, fell at two, by up to 0.7 eV (about half of r²SCAN's gap), and rose at three, by up to 0.5. In cells eight times as large, 20 forms with two electrons trapped beside one H were relaxed again too. Five of the nine whose filled level lay over r²SCAN's conduction edge or within 0.3 eV of it gave them to the band, but none of 11 deeper ones. With their electrons kept, their levels moved by 0.05 eV (root mean square; 3% of r²SCAN's gap). ", "lab_check": "We found no measured thermodynamic level or formation energy of this defect in an amorphous film, so those and their trends with composition are unchecked. In crystalline ZnO, r²SCAN makes H on an O site a shallow donor, as is observed. Five of hydrogen's harmonic wavenumbers in crystalline ZnO and In₂O₃ were 5.3% from measured ones in r²SCAN (root mean square, with the stretches' anharmonicity taken out), which just misses our bar of 5%. This defect's two were 8% low and 5% high. HSE06's gap of amorphous InGaZnO₄ is 21% under measured ones, and DD-PBE0's and HISS's are 8 to 9% over.", "cell": {"atoms": "In48 Zn24 O96", "side_Å": 13.01, "film's_density_g/cm³": 6.48}, "site": "cell 7, site 78 (In3Zn), an O that was chosen at random, apart from its cell's others", "that_O_in_the_perfect_film": {"its_metals_(and_how_many_O_each_has)": "Zn at 2.10 Å (5 O), In at 2.15 Å (6 O), In at 2.17 Å (5 O), In at 2.30 Å (5 O)", "Bader_charge_e": -1.3, "electron's_potential_energy_over_the_mean_at_O_eV": 0.03, "atoms_within_3.5_Å_xyz": "O 0.00 0.00 0.00; Zn 0.17 -0.52 2.03; In -1.59 -0.76 -1.24; In 1.48 -1.46 -0.63; In 1.25 1.62 -1.04; O 0.15 -1.41 -2.38; O 2.73 0.15 -0.91; O 1.84 -1.75 1.43; O -1.17 0.88 2.52; O 0.97 2.67 0.75; In -0.96 2.59 1.26; O -3.05 -0.79 0.30; O 0.64 1.50 -2.96; O -1.06 -2.07 2.56; O -2.43 1.05 -2.25"}, "cell's_gap_eV": {"r²SCAN": 0.91, "HSE06": 1.94, "DD-PBE0": 2.59, "HISS": 2.83, "HSE06, relaxed": 2.01}, "calculated_static_permittivity_in_the_correction": 14.2, "charges": [{"charge": "+1", "starting_structures": "26", "hydrogen_is": "H on metal", "hydrogen": [{"nearest_O_Å": 2.629, "its_metals": "In at 1.92 Å (4 O), In at 2.03 Å (4 O)", "Bader_charge_e": -0.48}], "from_the_chosen_site_Å": 1.07, "film's_change": {"furthest_move": "Zn by 1.39 Å", "move_over_0.5_Å": "2 Zn, 4 O and 3 In", "bonds_broken": "2 In–O and 3 Zn–O", "bonds_made": "4 In–O and 1 Zn–O"}, "atoms_within_3.5_Å_xyz": "H 0.00 0.00 0.00; In -1.18 -1.29 -0.78; In 1.53 1.10 -0.76; In -0.50 1.72 1.74; O 1.44 1.83 1.22; O 0.60 -1.99 -1.63; O -2.11 0.33 -1.87; O -0.71 2.57 -1.12; O -0.46 -0.07 2.87; O 2.99 -0.35 -0.52; O -2.45 -1.71 0.79; O -2.46 1.55 1.15; O 1.20 0.90 -2.81; Zn -2.55 1.84 -0.74; Zn 0.83 -1.52 2.73; In 2.52 -2.33 -0.43", "H's_wavenumbers_cm⁻¹": [1348, 805, 619], "formation_energy_eV": {"r²SCAN": 2.44, "HSE06": 2.32, "DD-PBE0": 2.61, "HISS": 2.67, "HSE06, relaxed": 2.37}, "of_which_the_images'_correction_in_r²SCAN_eV": 0.11, "to_add_for_a_free_energy_eV": {"note": "Those two gases can't be in equilibrium together. In H₂, water sets a far lower potential for O, which wasn't calculated."}}, {"charge": "0", "starting_structures": "6, of which 2 gave electrons to the conduction band", "hydrogen_is": "H on metal", "hydrogen": [{"nearest_O_Å": 2.347, "its_metals": "Zn at 1.77 Å (4 O), In at 2.02 Å (5 O), In at 2.14 Å (4 O)", "Bader_charge_e": -0.48}], "trapped_electrons": {"of_the_highest_filled_level": "In with 4 O has 17% (and gains 0.34 e), In with 4 O has 15% (and gains 0.37 e)", "closest_of_those_metals": "In–In at 3.16 Å, against 3.12 in the perfect film"}, "from_the_chosen_site_Å": 1.0, "film's_change": {"furthest_move": "O by 3.76 Å", "move_over_0.5_Å": "4 O and 2 Zn", "bonds_broken": "3 In–O and 4 Zn–O", "bonds_made": "4 In–O and 3 Zn–O"}, "trapped_electrons'_Kohn–Sham_level_eV": {"r²SCAN": -0.32, "HSE06": -0.9, "DD-PBE0": -1.53, "HISS": -1.52}, "formation_energy_eV": {"r²SCAN": 5.49, "HSE06": 5.5, "DD-PBE0": 5.5, "HISS": 5.99}}, {"charge": "−1", "starting_structures": "125, of which 98 gave electrons to the conduction band and 9 went to another place or bonding", "hydrogen_is": "H on metal", "hydrogen": [{"nearest_O_Å": 2.606, "its_metals": "In at 1.89 Å (4 O), In at 2.19 Å (4 O), In at 2.25 Å (4 O)", "Bader_charge_e": -0.51}], "trapped_electrons": {"of_the_highest_filled_level": "In with 3 O has 24% (and gains 0.85 e), Zn with 3 O has 15% (and gains 0.33 e)", "closest_of_those_metals": "In–Zn at 2.65 Å, against 3.11 in the perfect film"}, "from_the_chosen_site_Å": 1.3, "film's_change": {"furthest_move": "O by 1.40 Å", "move_over_0.5_Å": "3 O and 2 In", "bonds_broken": "3 In–O and 1 Zn–O", "bonds_made": "3 In–O and 2 Zn–O"}, "atoms_within_3.5_Å_xyz": "H 0.00 0.00 0.00; In -1.09 -1.31 -0.82; In 1.93 0.75 -0.71; In -0.25 1.41 1.74; O 1.67 1.61 1.18; O 0.65 -2.15 -1.67; O -0.66 2.48 -1.17; O -2.09 0.23 -1.94; O -2.24 1.34 1.20; O 1.27 0.57 -2.60; Zn -2.38 1.71 -0.70; O -2.24 -1.86 0.81; O -0.32 -0.32 2.99; In 1.93 -2.41 0.17; Zn 0.68 -1.94 2.45; O 3.20 -0.86 -0.48; In -0.64 1.41 -3.05", "H's_wavenumbers_cm⁻¹": [1354, 768, 662], "trapped_electrons'_Kohn–Sham_level_eV": {"r²SCAN": -0.19, "HSE06": -0.76, "DD-PBE0": -1.39, "HISS": -1.29, "HSE06, relaxed": -0.88}, "formation_energy_eV": {"r²SCAN": 5.24, "HSE06": 4.84, "DD-PBE0": 4.56, "HISS": 4.77, "HSE06, relaxed": 4.76}, "of_which_the_images'_correction_in_r²SCAN_eV": 0.06, "to_add_for_a_free_energy_eV": {"note": "Those two gases can't be in equilibrium together. In H₂, water sets a far lower potential for O, which wasn't calculated."}}], "level_(+1/−1)_from_the_conduction_edge_eV": {"r²SCAN": 1.4, "HSE06": 1.26, "DD-PBE0": 0.97, "HISS": 1.05, "HSE06, relaxed": 1.2}, "stable_charge_at_the_conduction_edge,_before_any_hop": {"r²SCAN": "+1", "HSE06": "+1", "DD-PBE0": "+1", "HISS": "+1", "HSE06, relaxed": "+1"}, "those_methods_agree_on_it": true, "formation_energy_of_this_site's_vacancy_with_no_H,_before_any_settling_elsewhere,_by_charge_eV": {"+2": {"r²SCAN": 2.32, "HSE06": 2.31, "DD-PBE0": 2.9, "HISS": 3.08, "HSE06, relaxed": 2.38}}, "energy_of_filling_it_from_H₂,_for_each_H,_with_electrons_at_the_conduction_edge_eV": {"from charge +2 to +1": {"r²SCAN": 0.12, "HSE06": 0.01, "DD-PBE0": -0.29, "HISS": -0.41, "HSE06, relaxed": -0.01}}, "notes": ["At charge +1, the film doesn't go back once the defect is undone, but in r²SCAN stays 0.09 eV over where it began.", "At charge 0, in r²SCAN, the highest filled level lies over the conduction edge or within 0.6 eV of it, so in a larger cell the band may take its electrons.", "At charge 0, relaxing in HSE06 led to another structure, with a move of 1.0 Å, so that has no value.", "At charge −1, in r²SCAN, the highest filled level lies over the conduction edge or within 0.3 eV of it, so in a larger cell the band may take its electrons.", "At charge −1, the film doesn't go back once the defect is undone, but in r²SCAN stays 0.08 eV over where it began."], "note_on_the_runs": "A run of rough relaxations has up to four, with the time of all and the steps of the longest.", "run_times": ["rough r²SCAN relaxations of a search, in our DFT code, 70 runs (168 atoms): 61 to 1,746 s each on 4 vCPUs (AMD EPYC, AMD EPYC 9755, Intel Xeon).", "relaxations with a learned potential, and not DFT, 2 runs (168 atoms): 6 to 7 s each on one shared H100.", "rough r²SCAN relaxations of a search, in our DFT code, 14 runs (168 atoms): 67 to 653 s each on 8 vCPUs (AMD EPYC, Intel Xeon).", "r²SCAN relaxation and single point, in our DFT code, 7 runs (168 atoms): 158 to 528 s each on 8 vCPUs (AMD EPYC, AMD EPYC 9755, Intel Xeon).", "single points in HSE06, DD-PBE0, HISS, with the search for lower states, in our DFT code, 3 runs (168 atoms): 39 to 184 s each on one H100.", "HSE06 relaxation and single point, in our DFT code, 3 runs (168 atoms): 22 to 62 s each on one H100.", "single points in HSE06, DD-PBE0, HISS, with the search for lower states, in our DFT code, 2 runs (168 atoms): 51 to 53 s each on one H200.", "HSE06 relaxation and single point, in our DFT code, 2 runs (168 atoms): 23 to 26 s each on one H200.", "r²SCAN force constants by finite differences, in our DFT code, 3 runs (168 atoms): 168 to 334 s each on 8 vCPUs (AMD EPYC, AMD EPYC 9755, Intel Xeon).", "the molecule O₂ in each method, in our DFT code (2 atoms): 246 s on 8 vCPUs (AMD EPYC).", "the molecule H₂ in each method, in our DFT code (2 atoms): 141 s on 8 vCPUs (AMD EPYC).", "single points in r²SCAN, HSE06, DD-PBE0, HISS, with the search for lower states, in our DFT code (168 atoms): 124 s on one H200.", "single points in HSE06, with the search for lower states, in our DFT code (168 atoms): 36 s on one H200."]}